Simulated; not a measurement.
{"formula": "Mg3(PO4)2", "space_group": "P2_1/c", "property": "refractive index and optical absorption", "method": {"name": "r²SCAN by independent particles, moved to HSE06's gap, without excitons, local fields, phonons or spin–orbit coupling", "program": "dft", "known_error": "In our tests on 54 crystals with direct gaps over 1.2 eV, it missed the refractive index measured below the gap by 3% on average, while Abbe numbers were about a quarter too high, and absorption near the edge was often only half the measured."}, "notes": ["The onsets share the error of HSE06's gap. In our tests on 19 crystals other than halides to which it gave over 6 eV, HSE06 missed the measured gap, mostly an edge of absorption, by 0.65 eV on average, and was usually too narrow.", "The remaining notes are on the crystal's structure and ground state.", "The gap in r²SCAN is typically 20 to 30% too narrow, by our tests."], "structure": {"cell": {"a": 5.899, "b": 4.735, "c": 10.198, "beta": 90.6}, "sites": [["Mg", "2a", 0, 0, 0], ["Mg", "4e", 0.2614, 0.0121, 0.7228], ["P", "4e", 0.2444, 0.5756, 0.903], ["O", "4e", 0.033, 0.7306, 0.8384], ["O", "4e", 0.2249, 0.2454, 0.3957], ["O", "4e", 0.2437, 0.6876, 0.0445], ["O", "4e", 0.442, 0.6911, 0.8231]], "relaxed_in": "r²SCAN", "starting_structure": "a calculated one from the Materials Project"}, "values": {"refractive_index_at_long_wavelengths": 1.59, "electronic_permittivity": 2.53, "refractive_index_at_589_nm": 1.6, "refractive_index_at_589_nm_by_polarisation": {"at 35° from a": 1.58, "at 35° from c": 1.61, "along b": 1.61}, "birefringence_at_long_wavelengths": 0.032, "birefringence_at_589_nm": 0.033, "abbe_number": 89, "onset_of_direct_absorption_at_1_per_μm_eV": 8.25, "onset_above_band_gap_eV": 0.95, "onset_of_direct_absorption_at_10_per_μm_eV": 8.94, "direct_absorption_at_589_nm_per_μm": 0, "efficiency_of_an_ideal_solar_cell_0.5_μm_thick_by_direct_absorption_percent": 0.0}, "measured": ["Measured: refractive index 1.559 (farringtonite, at 589 nm, greatest principal value).", "Measured: refractive index 1.54 (farringtonite, at 589 nm, least principal value).", "Measured: refractive index 1.544 (farringtonite, at 589 nm, middle principal value).", "Measured: refractive index 1.54 (farringtonite, at 589 nm, least principal value, natural mineral)."], "ground_state": {"method": "r²SCAN", "program": "dft", "energy_above_hull_meV_per_atom": 0, "magnetic_order": "none"}, "notes_on_the_results": {"notes": ["Every transition is moved up by 1.13 eV, which makes the least direct gap 7.30 eV, as in HSE06. That is also its band gap.", "The transition across r²SCAN's least direct gap, at Γ, is forbidden or nearly so: its Kane energy 2|p|²/m is under 0.01 eV. The first transition at that point whose mean Kane energy is 1 eV or more lies 1.09 eV higher.", "Direct absorption that is under 1 per μm, but can still matter in a thick piece, begins at the least direct gap of 7.30 eV.", "Some polarisation reaches 1 per μm at 7.83 eV, and at 8.49 eV all of them do, a spread of 0.66 eV. The first polarisation lies at 17° from a and the last along b, 90° apart.", "Up to 14 eV, the mean ε₂, smoothed, has a peak of 3.3 at 12.1 eV."]}, "run_times": {"this_property": ["HSE06 single point (26 atoms, 16 k-points): 12 s on 16 vCPUs (AMD EPYC).", "r²SCAN single point with independent-particle optics, 2 runs (26 atoms, 60 k-points): 20 s (1 k-point for the optics, 48 empty bands) and 7.8 min (71 empty bands) on 4 vCPUs (AMD EPYC).", "Together these used 36 vCPU-minutes."]}}